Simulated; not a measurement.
{"formula": "Fe3Pt", "space_group": "Pm-3m", "property": "relaxed structure and ground state", "method": {"name": "PBE0", "program": "dft", "in_general": "The crystal is relaxed with density functional theory in a plane-wave PAW code, using PBE0, a hybrid functional with a quarter of exact exchange, with spin. DFT starts from a learned potential's guess (PET-MAD or PET-OMat) where that lies near the starting structure, and from the starting structure too where the guess goes far. A few collinear magnetic orders are tried wherever a moment survives, and the relaxation keeps the starting symmetry unless such an order lowers it. All this is at 0 K, for perfectly ordered crystals, without zero-point energy, spin–orbit coupling, a Hubbard U or long-range dispersion forces. Here r²SCAN relaxes each crystal first and searches its magnetic orders. PBE0 then relaxes it again on a coarser k-mesh, and its energy is corrected to the usual mesh by the change that r²SCAN shows between the two. In HSE06, where we tested it, that leaves an error of about 2 meV per atom in an insulator, and up to 20 in a metal. Where both functionals give a crystal no moments and a gap of over 0.15 eV, and r²SCAN shows that the coarser mesh displaces its structure, that is corrected in the same way.", "caveats": ["In a magnetic alloy or element, PBE0 has several states of the d orbitals, and one of lower symmetry may lie below this one. In our tests in HSE06 one did in four of eight such metals, by 0.04 to 0.21 eV per atom. Opposed spins can themselves lower the symmetry and reach such a state, so the difference between the two orders may be off by as much."]}, "notes": ["In a magnetic alloy or element, PBE0 has several states of the d orbitals, and one of lower symmetry may lie below this one. In our tests in HSE06 one did in four of eight such metals, by 0.04 to 0.21 eV per atom. Opposed spins can themselves lower the symmetry and reach such a state, so the difference between the two orders may be off by as much.", "PBE0 began from r²SCAN's result, and ran on a coarser k-mesh. Its energy is corrected to the usual mesh by the change that r²SCAN shows between the two, which in a metal leaves it uncertain by 5 to 20 meV per atom."], "values": {"volume_Å3_per_atom": 13.47, "density_g_per_cm3": 11.18, "band_gap_eV": 0.0, "magnetic_order": "ferromagnetic", "net_spin_moment_μB_per_formula_unit": 9.77, "largest_atomic_spin_moment_μB": 3.34}, "structure": {"cell": {"a": 3.777}, "sites": [["Fe", "3c", 0, 0.5, 0.5], ["Pt", "1a", 0, 0, 0]], "relaxed_in": "PBE0", "starting_structure": "a measured one from the Crystallography Open Database", "before_relaxation": {"space_group": "Pm-3m", "cell": {"a": 3.73}, "sites": [["Fe", "3c", 0, 0.5, 0.5], ["Pt", "1a", 0, 0, 0]]}}, "measured": ["Measured at an unlisted temperature: a = 3.730 Å (Buschow et al., Journal of Magnetism and Magnetic Materials 38, 1, 1983; COD 1523353). The relaxed volume is 3.8% larger."], "notes_on_the_results": {"notes": ["Relaxed Fe₃Pt: space group Pm-3m, 4 atoms in the primitive cell, 13.47 Å³ per atom, 11.18 g/cm³", "Neighbours: Fe has 8 Fe at 2.67 Å and 4 Pt at 2.67 Å [cuboctahedron]. Pt has 12 Fe at 2.67 Å [cuboctahedron]. The shortest Pt–Pt distance is 3.78 Å.", "Formation energy: −0.282 eV per atom, from ferromagnetic bcc Fe (space group Im-3m) and fcc Pt (space group Fm-3m).", "Magnetism: ferromagnetic, with a net moment of 9.77 μB per formula unit (μ₀M = 2.113 T). The moments within atomic spheres, whose radii are about 0.4 of each atom's shortest bond and so grow with it, are Fe 3.34, Pt 0.28 μB. r²SCAN searched the magnetic orders from nine collinear starts, and its best with opposed spins was then relaxed in PBE0 too. In PBE0 that lies 55 meV per Fe above parallel spins, give or take 27 on these k-meshes. In r²SCAN itself, the best order with opposed spins lies 118 meV per Fe above parallel spins.", "r²SCAN had relaxed the crystal to 13.14 Å³ per atom.", "Band gap (PBE0): none, so it is a metal."]}, "run_times": {"this_calculation": ["r²SCAN single point, 16 runs: from 3 s (4 atoms, 1,024 k-points, spin-polarised, light settings) to 50 s (8 atoms, 768 k-points, spin-polarised) on 4 vCPUs, summing to 3.6 min.", "r²SCAN relaxation, 4 runs (spin-polarised): from 8 s (4 atoms, 686 k-points, 6 steps) to 26 s (8 atoms, 350 k-points, 8 steps) on 4 vCPUs, summing to 72 s.", "r²SCAN single point (4 atoms, 686 k-points, spin-polarised, light settings): 4 s on 4 vCPUs (AMD EPYC 9R45).", "PBE0 single point, 4 runs (spin-polarised): from 68 s (4 atoms, 432 k-points) to 20 min (8 atoms, 216 k-points) on 16 vCPUs (Intel Xeon), summing to 36 min.", "PBE0 relaxation, 3 runs (spin-polarised): from 2.9 min (4 atoms, 432 k-points, 4 steps) to 17 min (8 atoms, 216 k-points, 5 steps) on 16 vCPUs (Intel Xeon), summing to 29 min.", "Together these used 18 vCPU-hours."]}}